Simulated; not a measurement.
{"series": "on α-cristobalite SiO₂(101) with 4.9 single silanols per nm²: first MCl₅ binds at O–H and loses Cl as HCl; and in this step H₂S replaces the grafted group's Cl with SH, releasing HCl", "what_changes": "the central atom M", "about": "These values are gathered from the members' own records, and the series may have further members that aren't given here. A pair of members is compared in the methods that have both. The methods disagree on it if two put it in opposite orders, each by more than any stated margin, and it's otherwise too close to tell if one is within that margin. Signs are counted likewise. A percentage is null where the mean size is within the margin. Agreement between methods doesn't show that they're right.", "quantities": [{"quantity": "the barrier from the lowest earlier minimum on the surface to the saddle, in eV", "methods_and_checks": ["Plane-wave PAW DFT on slabs in the DFT code, with no zero-point terms. A learned potential proposed the structures, r²SCAN+rVV10 converged them, and any other method is a single point on those. This sort of step missed our check against measurements. Against 4 measured apparent activation energies, of silanes with silica's OH and of water with Al–CH₃, with zero-point terms added, r²SCAN+rVV10 was off by 0.27 eV on average (31% of their mean size), and too low in 2. On the same structures the error was 0.26 eV (30%) in HSE06-D3(BJ), 0.28 eV (33%) in rev-vdW-DF2, 0.48 eV (56%) in RPBE. Of 5 differences over 0.3 eV between those cases, r²SCAN+rVV10 had the right sign in 3, and was off by 0.45 eV (55%) on average. One reference was measured in supercritical CO₂, and one is our slope through two measured rates. No barrier of a metal precursor, or on a nitride, was checked. As a rough test of energies, one molecule's ligand exchanges in r²SCAN+rVV10 released this share of a whole cycle's measured heat, which includes the film's condensation: 72% for Al₂O₃. RPBE has no dispersion term, so can put a state that dispersion binds, as it does a large adsorbed molecule, far too high. The methods' agreement is therefore also counted without it. A value “on a cluster” is a hybrid's on the slab, corrected to the named method on a cluster that is cut from it, and so isn't independent of that hybrid's."], "members": [{"member": "Mo", "r²SCAN+rVV10": 0.72, "CCSD(T) on a cluster": 0.76, "HSE06-D3(BJ)": 0.65, "rev-vdW-DF2": 0.7, "RPBE": 0.69, "ωB97M-V on a cluster": 0.74}, {"member": "W", "note": "Its own record lists a doubt. Its saddle is very loose, or another motion's.", "r²SCAN+rVV10": 0.76, "HSE06-D3(BJ)": 0.77, "rev-vdW-DF2": 0.75, "RPBE": 0.7, "ωB97M-V on a cluster": 0.78}], "agreement": {"margin": 0.03, "all methods but CCSD(T) on a cluster and RPBE and ωB97M-V on a cluster": {"on_each_member's_sign": {"agree": 2, "disagree": 0}, "on_each_pair's_order": {"agree": 1, "disagree": 0}}, "all methods": {"on_each_member's_sign": {"agree": 2, "disagree": 0}, "on_each_pair's_order": {"agree": 0, "disagree": 0, "too_close_to_tell": 1}}, "HSE06-D3(BJ) against r²SCAN+rVV10": {"on_each_member's_sign": {"agree": 2, "disagree": 0}, "on_each_pair's_order": {"agree": 1, "disagree": 0}, "mean_difference": -0.03, "mean_absolute_difference_as_percent_of_the_mean_size": 5.4, "mean_absolute_difference_in_changes_between_members_as_percent_of_their_mean_size": 200.0}, "rev-vdW-DF2 against r²SCAN+rVV10": {"on_each_member's_sign": {"agree": 2, "disagree": 0}, "on_each_pair's_order": {"agree": 1, "disagree": 0}, "mean_difference": -0.015, "mean_absolute_difference_as_percent_of_the_mean_size": 2.0, "mean_absolute_difference_in_changes_between_members_as_percent_of_their_mean_size": 25.0}, "RPBE against r²SCAN+rVV10": {"on_each_member's_sign": {"agree": 2, "disagree": 0}, "on_each_pair's_order": {"agree": 0, "disagree": 0, "too_close_to_tell": 1}, "mean_difference": -0.045, "mean_absolute_difference_as_percent_of_the_mean_size": 6.1, "mean_absolute_difference_in_changes_between_members_as_percent_of_their_mean_size": 75.0}, "ωB97M-V on a cluster against r²SCAN+rVV10": {"on_each_member's_sign": {"agree": 2, "disagree": 0}, "on_each_pair's_order": {"agree": 1, "disagree": 0}, "mean_difference": 0.02, "mean_absolute_difference_as_percent_of_the_mean_size": 2.7, "mean_absolute_difference_in_changes_between_members_as_percent_of_their_mean_size": 0.0}}}, {"quantity": "the largest rise on the whole way from the reactants to the products, any desorption included, in eV", "methods_and_checks": ["Plane-wave PAW DFT on slabs in the DFT code, with no zero-point terms. A learned potential proposed the structures, r²SCAN+rVV10 converged them, and any other method is a single point on those. This sort of step missed our check against measurements. Against 4 measured apparent activation energies, of silanes with silica's OH and of water with Al–CH₃, with zero-point terms added, r²SCAN+rVV10 was off by 0.27 eV on average (31% of their mean size), and too low in 2. On the same structures the error was 0.26 eV (30%) in HSE06-D3(BJ), 0.28 eV (33%) in rev-vdW-DF2, 0.48 eV (56%) in RPBE. Of 5 differences over 0.3 eV between those cases, r²SCAN+rVV10 had the right sign in 3, and was off by 0.45 eV (55%) on average. One reference was measured in supercritical CO₂, and one is our slope through two measured rates. No barrier of a metal precursor, or on a nitride, was checked. As a rough test of energies, one molecule's ligand exchanges in r²SCAN+rVV10 released this share of a whole cycle's measured heat, which includes the film's condensation: 72% for Al₂O₃. RPBE has no dispersion term, so can put a state that dispersion binds, as it does a large adsorbed molecule, far too high. The methods' agreement is therefore also counted without it. A value “on a cluster” is a hybrid's on the slab, corrected to the named method on a cluster that is cut from it, and so isn't independent of that hybrid's."], "members": [{"member": "Mo", "r²SCAN+rVV10": 0.85, "CCSD(T) on a cluster": 0.76, "HSE06-D3(BJ)": 0.73, "rev-vdW-DF2": 0.8, "RPBE": 0.71, "ωB97M-V on a cluster": 0.74}, {"member": "W", "note": "Its own record lists a doubt.", "r²SCAN+rVV10": 0.94, "HSE06-D3(BJ)": 0.87, "rev-vdW-DF2": 0.85, "RPBE": 0.7, "ωB97M-V on a cluster": 0.86}], "agreement": {"margin": 0.03, "all methods but CCSD(T) on a cluster and RPBE and ωB97M-V on a cluster": {"on_each_member's_sign": {"agree": 2, "disagree": 0}, "on_each_pair's_order": {"agree": 1, "disagree": 0}}, "all methods": {"on_each_member's_sign": {"agree": 2, "disagree": 0}, "on_each_pair's_order": {"agree": 0, "disagree": 0, "too_close_to_tell": 1}}, "HSE06-D3(BJ) against r²SCAN+rVV10": {"on_each_member's_sign": {"agree": 2, "disagree": 0}, "on_each_pair's_order": {"agree": 1, "disagree": 0}, "mean_difference": -0.095, "mean_absolute_difference_as_percent_of_the_mean_size": 10.6, "mean_absolute_difference_in_changes_between_members_as_percent_of_their_mean_size": 55.6}, "rev-vdW-DF2 against r²SCAN+rVV10": {"on_each_member's_sign": {"agree": 2, "disagree": 0}, "on_each_pair's_order": {"agree": 1, "disagree": 0}, "mean_difference": -0.07, "mean_absolute_difference_as_percent_of_the_mean_size": 7.8, "mean_absolute_difference_in_changes_between_members_as_percent_of_their_mean_size": 44.4}, "RPBE against r²SCAN+rVV10": {"on_each_member's_sign": {"agree": 2, "disagree": 0}, "on_each_pair's_order": {"agree": 0, "disagree": 0, "too_close_to_tell": 1}, "mean_difference": -0.19, "mean_absolute_difference_as_percent_of_the_mean_size": 21.2, "mean_absolute_difference_in_changes_between_members_as_percent_of_their_mean_size": 111.1}, "ωB97M-V on a cluster against r²SCAN+rVV10": {"on_each_member's_sign": {"agree": 2, "disagree": 0}, "on_each_pair's_order": {"agree": 1, "disagree": 0}, "mean_difference": -0.095, "mean_absolute_difference_as_percent_of_the_mean_size": 10.6, "mean_absolute_difference_in_changes_between_members_as_percent_of_their_mean_size": 33.3}}}, {"quantity": "the saddle's energy from the gas, in eV", "methods_and_checks": ["Plane-wave PAW DFT on slabs in the DFT code, with no zero-point terms. A learned potential proposed the structures, r²SCAN+rVV10 converged them, and any other method is a single point on those. This sort of step missed our check against measurements. Against 4 measured apparent activation energies, of silanes with silica's OH and of water with Al–CH₃, with zero-point terms added, r²SCAN+rVV10 was off by 0.27 eV on average (31% of their mean size), and too low in 2. On the same structures the error was 0.26 eV (30%) in HSE06-D3(BJ), 0.28 eV (33%) in rev-vdW-DF2, 0.48 eV (56%) in RPBE. Of 5 differences over 0.3 eV between those cases, r²SCAN+rVV10 had the right sign in 3, and was off by 0.45 eV (55%) on average. One reference was measured in supercritical CO₂, and one is our slope through two measured rates. No barrier of a metal precursor, or on a nitride, was checked. As a rough test of energies, one molecule's ligand exchanges in r²SCAN+rVV10 released this share of a whole cycle's measured heat, which includes the film's condensation: 72% for Al₂O₃. RPBE has no dispersion term, so can put a state that dispersion binds, as it does a large adsorbed molecule, far too high. The methods' agreement is therefore also counted without it. A value “on a cluster” is a hybrid's on the slab, corrected to the named method on a cluster that is cut from it, and so isn't independent of that hybrid's."], "members": [{"member": "Mo", "r²SCAN+rVV10": -0.05, "CCSD(T) on a cluster": 0.06, "HSE06-D3(BJ)": -0.06, "rev-vdW-DF2": 0.01, "RPBE": 0.71, "ωB97M-V on a cluster": 0.08}, {"member": "W", "note": "Its own record lists a doubt. Its saddle is very loose, or another motion's.", "r²SCAN+rVV10": -0.11, "HSE06-D3(BJ)": -0.2, "rev-vdW-DF2": -0.08, "RPBE": 0.17, "ωB97M-V on a cluster": -0.03}], "agreement": {"margin": 0.03, "all methods but CCSD(T) on a cluster and RPBE and ωB97M-V on a cluster": {"on_each_member's_sign": {"agree": 1, "disagree": 0, "too_close_to_tell": 1}, "on_each_pair's_order": {"agree": 1, "disagree": 0}}, "all methods": {"on_each_member's_sign": {"agree": 0, "disagree": 2}, "on_each_pair's_order": {"agree": 1, "disagree": 0}}, "HSE06-D3(BJ) against r²SCAN+rVV10": {"on_each_member's_sign": {"agree": 2, "disagree": 0}, "on_each_pair's_order": {"agree": 1, "disagree": 0}, "mean_difference": -0.05, "mean_absolute_difference_as_percent_of_the_mean_size": 62.5, "mean_absolute_difference_in_changes_between_members_as_percent_of_their_mean_size": 133.3}, "rev-vdW-DF2 against r²SCAN+rVV10": {"on_each_member's_sign": {"agree": 1, "disagree": 0, "too_close_to_tell": 1}, "on_each_pair's_order": {"agree": 1, "disagree": 0}, "mean_difference": 0.045, "mean_absolute_difference_as_percent_of_the_mean_size": 56.2, "mean_absolute_difference_in_changes_between_members_as_percent_of_their_mean_size": 50.0}, "RPBE against r²SCAN+rVV10": {"on_each_member's_sign": {"agree": 0, "disagree": 2}, "on_each_pair's_order": {"agree": 1, "disagree": 0}, "mean_difference": 0.52, "mean_absolute_difference_as_percent_of_the_mean_size": 650.0, "mean_absolute_difference_in_changes_between_members_as_percent_of_their_mean_size": 800.0}, "ωB97M-V on a cluster against r²SCAN+rVV10": {"on_each_member's_sign": {"agree": 0, "disagree": 1, "too_close_to_tell": 1}, "on_each_pair's_order": {"agree": 1, "disagree": 0}, "mean_difference": 0.105, "mean_absolute_difference_as_percent_of_the_mean_size": 131.3, "mean_absolute_difference_in_changes_between_members_as_percent_of_their_mean_size": 83.3}}}, {"quantity": "the adsorption energy, in eV", "methods_and_checks": ["Plane-wave PAW DFT on slabs in the DFT code, with no zero-point terms. A learned potential proposed the structures, r²SCAN+rVV10 converged them, and any other method is a single point on those. This sort of step missed our check against measurements. Against 4 measured apparent activation energies, of silanes with silica's OH and of water with Al–CH₃, with zero-point terms added, r²SCAN+rVV10 was off by 0.27 eV on average (31% of their mean size), and too low in 2. On the same structures the error was 0.26 eV (30%) in HSE06-D3(BJ), 0.28 eV (33%) in rev-vdW-DF2, 0.48 eV (56%) in RPBE. Of 5 differences over 0.3 eV between those cases, r²SCAN+rVV10 had the right sign in 3, and was off by 0.45 eV (55%) on average. One reference was measured in supercritical CO₂, and one is our slope through two measured rates. No barrier of a metal precursor, or on a nitride, was checked. As a rough test of energies, one molecule's ligand exchanges in r²SCAN+rVV10 released this share of a whole cycle's measured heat, which includes the film's condensation: 72% for Al₂O₃. RPBE has no dispersion term, so can put a state that dispersion binds, as it does a large adsorbed molecule, far too high. The methods' agreement is therefore also counted without it. A value “on a cluster” is a hybrid's on the slab, corrected to the named method on a cluster that is cut from it, and so isn't independent of that hybrid's."], "members": [{"member": "Mo", "r²SCAN+rVV10": -0.77, "CCSD(T) on a cluster": -0.7, "HSE06-D3(BJ)": -0.71, "rev-vdW-DF2": -0.7, "RPBE": 0.02, "ωB97M-V on a cluster": -0.66}, {"member": "W", "note": "Its own record lists a doubt. In its adsorbed state a bond of the surface's own has already changed.", "r²SCAN+rVV10": -0.87, "HSE06-D3(BJ)": -0.97, "rev-vdW-DF2": -0.83, "RPBE": -0.53, "ωB97M-V on a cluster": -0.81}], "agreement": {"margin": 0.03, "all methods but CCSD(T) on a cluster and RPBE and ωB97M-V on a cluster": {"on_each_member's_sign": {"agree": 2, "disagree": 0}, "on_each_pair's_order": {"agree": 1, "disagree": 0}}, "all methods": {"on_each_member's_sign": {"agree": 1, "disagree": 0, "too_close_to_tell": 1}, "on_each_pair's_order": {"agree": 1, "disagree": 0}}, "HSE06-D3(BJ) against r²SCAN+rVV10": {"on_each_member's_sign": {"agree": 2, "disagree": 0}, "on_each_pair's_order": {"agree": 1, "disagree": 0}, "mean_difference": -0.02, "mean_absolute_difference_as_percent_of_the_mean_size": 9.8, "mean_absolute_difference_in_changes_between_members_as_percent_of_their_mean_size": 160.0}, "rev-vdW-DF2 against r²SCAN+rVV10": {"on_each_member's_sign": {"agree": 2, "disagree": 0}, "on_each_pair's_order": {"agree": 1, "disagree": 0}, "mean_difference": 0.055, "mean_absolute_difference_as_percent_of_the_mean_size": 6.7, "mean_absolute_difference_in_changes_between_members_as_percent_of_their_mean_size": 30.0}, "RPBE against r²SCAN+rVV10": {"on_each_member's_sign": {"agree": 1, "disagree": 0, "too_close_to_tell": 1}, "on_each_pair's_order": {"agree": 1, "disagree": 0}, "mean_difference": 0.565, "mean_absolute_difference_as_percent_of_the_mean_size": 68.9, "mean_absolute_difference_in_changes_between_members_as_percent_of_their_mean_size": 450.0}, "ωB97M-V on a cluster against r²SCAN+rVV10": {"on_each_member's_sign": {"agree": 2, "disagree": 0}, "on_each_pair's_order": {"agree": 1, "disagree": 0}, "mean_difference": 0.085, "mean_absolute_difference_as_percent_of_the_mean_size": 10.4, "mean_absolute_difference_in_changes_between_members_as_percent_of_their_mean_size": 50.0}}}, {"quantity": "the reaction energy, in eV", "methods_and_checks": ["Plane-wave PAW DFT on slabs in the DFT code, with no zero-point terms. A learned potential proposed the structures, r²SCAN+rVV10 converged them, and any other method is a single point on those. This sort of step missed our check against measurements. Against 4 measured apparent activation energies, of silanes with silica's OH and of water with Al–CH₃, with zero-point terms added, r²SCAN+rVV10 was off by 0.27 eV on average (31% of their mean size), and too low in 2. On the same structures the error was 0.26 eV (30%) in HSE06-D3(BJ), 0.28 eV (33%) in rev-vdW-DF2, 0.48 eV (56%) in RPBE. Of 5 differences over 0.3 eV between those cases, r²SCAN+rVV10 had the right sign in 3, and was off by 0.45 eV (55%) on average. One reference was measured in supercritical CO₂, and one is our slope through two measured rates. No barrier of a metal precursor, or on a nitride, was checked. As a rough test of energies, one molecule's ligand exchanges in r²SCAN+rVV10 released this share of a whole cycle's measured heat, which includes the film's condensation: 72% for Al₂O₃. RPBE has no dispersion term, so can put a state that dispersion binds, as it does a large adsorbed molecule, far too high. The methods' agreement is therefore also counted without it. A value “on a cluster” is a hybrid's on the slab, corrected to the named method on a cluster that is cut from it, and so isn't independent of that hybrid's."], "members": [{"member": "Mo", "r²SCAN+rVV10": -0.11, "HSE06-D3(BJ)": -0.15, "rev-vdW-DF2": -0.12, "RPBE": -0.08}, {"member": "W", "note": "Its own record lists a doubt.", "r²SCAN+rVV10": -0.07, "HSE06-D3(BJ)": -0.24, "rev-vdW-DF2": -0.13, "RPBE": -0.51}], "agreement": {"margin": 0.03, "all methods but RPBE": {"on_each_member's_sign": {"agree": 2, "disagree": 0}, "on_each_pair's_order": {"agree": 0, "disagree": 1}}, "all methods": {"on_each_member's_sign": {"agree": 2, "disagree": 0}, "on_each_pair's_order": {"agree": 0, "disagree": 1}}, "HSE06-D3(BJ) against r²SCAN+rVV10": {"on_each_member's_sign": {"agree": 2, "disagree": 0}, "on_each_pair's_order": {"agree": 0, "disagree": 1}, "mean_difference": -0.105, "mean_absolute_difference_as_percent_of_the_mean_size": 116.7, "mean_absolute_difference_in_changes_between_members_as_percent_of_their_mean_size": 325.0}, "rev-vdW-DF2 against r²SCAN+rVV10": {"on_each_member's_sign": {"agree": 2, "disagree": 0}, "on_each_pair's_order": {"agree": 0, "disagree": 0, "too_close_to_tell": 1}, "mean_difference": -0.035, "mean_absolute_difference_as_percent_of_the_mean_size": 38.9, "mean_absolute_difference_in_changes_between_members_as_percent_of_their_mean_size": 125.0}, "RPBE against r²SCAN+rVV10": {"on_each_member's_sign": {"agree": 2, "disagree": 0}, "on_each_pair's_order": {"agree": 0, "disagree": 1}, "mean_difference": -0.205, "mean_absolute_difference_as_percent_of_the_mean_size": 261.1, "mean_absolute_difference_in_changes_between_members_as_percent_of_their_mean_size": 1175.0}}}]}